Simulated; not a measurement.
{"material": "amorphous SiO₂/largely crystalline HfO₂ with an oxide layer of Eu", "family": "dipole layers between amorphous silica and largely crystalline hafnia", "design": {"dopant": "Eu", "codopant": null, "share": 50}, "added_cations_1e14_per_cm2": {"Eu": 7.26}, "method": "Learned potentials made this structure. NEP89 quenched the two films, and PET-MAD relaxed them, and then, with every mass set to 25 u, melted the middle of the stack at 5000 K, held it at 3200 K for 4.5 ps, cooled it to 1400 K in 9 ps and then to 100 K, and relaxed it. r²SCAN in VASP at 420 eV (PAW, Γ point, dipole correction) then relaxed it for up to 12 steps, towards 0.12 eV/Å. Atoms tagged 0 stayed where the potentials put them, and those tagged 2 moved as one body. A threshold shift is the vacuum step of a blank, which is the same stack with a layer of HfO₂, less this stack's. The learned potential is poor for open 4f shells, so it melted Y in place of Eu, and only the DFT relaxation tells the two apart. There Eu is trivalent, with its 4f electrons held in the core, so their levels are left out of the gap. Our DFT code has no PAW file of Eu, Gd or Yb with 4f in the core, so VASP calculated these cells. The undoped ones are our DFT code's.", "check_against_measurements": "This method missed its check: for six elements, differences between mean shifts were 0.32 V off, where 0.25 was allowed and predicting no change gives 0.44. That supports a large change's direction, and not its size. The other quantities are unchecked. No measured shift was compared for Eu.", "limits": "There is no silicon channel, gate metal or fixed charge, and the layer was put at the interface by hand. The potentials have no explicit long-range electrostatics. PET-MAD's energies favour large dipoles more than r²SCAN's do, so it probably exaggerates differences between layers. The slab's free faces can set its gap. The melt's height is fixed by an assumed volume for each oxide, which the added thickness mostly repeats.", "note": "This is one small glass. Its step scatters from glass to glass by 0.6 to 1.2 V, depending on the layer, so only the mean of many is a prediction. A state's shares are of its weight inside VASP's PAW spheres, and another division would give other shares.", "zero_of_the_shifts": "The blank only adds HfO₂ to HfO₂, which should shift nothing, yet its vacuum step lies 0.26 ± 0.05 V from that of the stack with no layer, for an unknown cause. So the zero of these shifts is unsure by about that much, and those from the blank were mostly more negative than the measured ones.", "threshold_shift_of_all_cells_V": {"mean": -0.406, "standard_error": 0.071, "cells": 128, "mean_from_the_stack_with_no_layer": -0.141}, "r2SCAN": {"vacuum_step_hafnia_less_silica_eV": -0.309, "slab_gap_eV": 4.312, "highest_filled_state_shares": {"O": 0.94, "Si": 0.0, "Hf": 0.05, "Eu": 0.01}, "lowest_empty_state_shares": {"O": 0.46, "Si": 0.22, "Hf": 0.05, "Eu": 0.28}, "threshold_shift_V": -1.152, "largest_force_left_eV_per_angstrom": 0.09, "dopants": {"Eu": {"effective_coordination_number": 5.05, "oxygen_bond_angstrom": 2.288, "share_of_its_oxygens_on_Si": 0.43, "share_of_its_oxygens_on_Hf": 0.57}}, "Si_O_Si_bridges": 42, "oxygens_on_one_Si": 12, "O_O_bonds": 0}, "structure_from_the_learned_potentials": {"cell_angstrom": [10.5, 10.5, 29.0], "elements": "O Si O O O O O O O O O O O Si Si Si O O Si Si O O O O Si Si O Si Si O Si O Si O O O O Si O Si Si O O O Si O O O O O Si O O O O O O O Si O Si O Si O O Si Si Si Si O O O Hf O O Hf Hf O O O O O O O O O O O O Hf O O O Hf O Hf O O O O O O Hf O Hf O O Hf Hf Hf O O Hf O O O Hf Hf O O O O Hf O Hf Hf O Hf O Hf O Hf O O Hf Hf O O O Hf O O O Hf O O Eu O O Eu O Eu Eu O O O Eu O O Eu O O Eu Eu", "tags": "01100111000100001100110111110001100100111000001010010110000111100011001111121122222111212221111211212221112211212222112211212122112221122211121211111111111111111111", "positions_angstrom": [[9.02, 7.674, 5.926], [8.062, 7.947, 12.092], [3.367, 7.706, 10.678], [6.569, 7.898, 8.536], [5.704, 0.952, 7.578], [4.41, 8.65, 13.061], [7.077, 6.656, 12.364], [2.44, 1.534, 9.891], [7.184, 9.766, 5.988], [5.627, 4.313, 5.36], [6.888, 3.154, 7.244], [1.821, 1.878, 12.578], [9.786, 10.264, 5.886], [10.114, 6.482, 6.264], [3.222, 9.884, 6.206], [6.782, 3.162, 5.616], [9.83, 5.491, 15.088], [1.333, 3.983, 14.538], [4.653, 4.762, 6.626], [9.652, 3.538, 5.9], [5.657, 6.008, 10.215], [0.051, 5.135, 12.477], [3.261, 10.345, 7.758], [5.815, 2.729, 9.618], [5.903, 5.713, 11.775], [2.056, 7.733, 9.688], [1.764, 9.361, 9.561], [10.338, 4.412, 13.947], [9.175, 4.836, 8.522], [6.327, 1.685, 5.126], [5.993, 0.391, 6.054], [7.357, 10.284, 9.979], [8.521, 9.016, 16.384], [0.166, 2.249, 5.759], [3.303, 5.57, 6.201], [1.812, 3.985, 10.89], [5.41, 5.811, 7.591], [2.508, 6.942, 6.618], [6.546, 1.531, 11.822], [5.62, 2.732, 11.199], [7.742, 8.86, 9.239], [2.224, 7.022, 8.21], [3.272, 8.268, 6.126], [9.987, 6.098, 7.856], [8.67, 9.215, 6.416], [1.891, 0.118, 5.585], [8.364, 7.987, 10.477], [4.352, 3.371, 7.462], [0.5, 1.576, 15.908], [10.084, 5.055, 5.454], [0.534, 0.724, 6.288], [9.906, 4.554, 9.952], [1.067, 7.062, 5.906], [9.016, 0.676, 12.117], [6.24, 4.089, 11.929], [8.748, 9.251, 8.038], [8.274, 3.358, 5.044], [9.363, 3.619, 7.484], [5.638, 2.512, 8.051], [5.261, 1.069, 14.216], [7.603, 0.262, 11.531], [2.259, 7.079, 13.055], [0.598, 5.118, 10.923], [4.597, 10.316, 5.486], [0.81, 0.624, 7.918], [6.348, 6.304, 8.791], [2.451, 2.51, 11.23], [3.602, 7.532, 12.278], [2.168, 0.381, 8.808], [7.698, 5.417, 8.786], [7.141, 9.369, 12.381], [1.04, 6.626, 10.44], [1.245, 10.317, 16.597], [0.18, 8.785, 20.365], [7.206, 9.015, 20.219], [1.942, 0.789, 23.523], [1.935, 9.588, 19.703], [0.119, 4.125, 20.271], [3.691, 7.188, 23.954], [3.691, 9.995, 23.895], [7.19, 9.997, 23.903], [7.193, 1.938, 23.953], [3.692, 4.746, 23.9], [5.609, 0.904, 18.626], [6.517, 5.566, 17.794], [3.724, 5.869, 19.2], [8.932, 4.792, 21.947], [8.295, 9.317, 17.984], [8.941, 7.513, 22.139], [8.941, 0.791, 23.525], [5.44, 10.04, 21.942], [5.4, 8.412, 18.301], [4.268, 6.09, 16.204], [5.2, 9.8, 19.721], [2.256, 8.696, 17.855], [1.942, 6.04, 23.527], [3.105, 0.738, 16.656], [1.31, 9.966, 14.508], [8.931, 10.041, 21.941], [7.23, 3.654, 20.144], [7.19, 4.748, 23.908], [5.441, 4.792, 21.946], [5.443, 0.79, 23.527], [7.034, 4.869, 15.252], [5.45, 4.907, 19.79], [3.634, 8.627, 20.355], [3.692, 1.936, 23.953], [0.193, 3.376, 22.427], [8.822, 4.931, 19.764], [2.087, 4.514, 19.777], [1.939, 4.788, 21.945], [9.026, 3.962, 17.746], [3.694, 8.626, 22.424], [1.943, 2.261, 22.136], [5.442, 7.513, 22.142], [1.939, 10.036, 21.94], [5.337, 4.353, 16.431], [2.834, 6.808, 17.478], [0.19, 9.995, 23.893], [0.193, 7.188, 23.953], [3.805, 3.544, 20.362], [1.842, 6.766, 15.727], [0.192, 8.625, 22.423], [4.058, 2.681, 11.568], [7.192, 3.381, 22.43], [9.14, 10.023, 19.71], [7.193, 7.189, 23.956], [3.693, 3.377, 22.427], [3.324, 0.528, 19.57], [8.361, 5.568, 16.54], [0.194, 1.936, 23.952], [8.94, 6.042, 23.53], [5.444, 2.263, 22.141], [6.531, 2.583, 16.248], [7.147, 7.532, 18.617], [5.443, 6.041, 23.531], [8.942, 2.265, 22.139], [0.191, 4.746, 23.898], [8.987, 6.458, 18.458], [3.754, 1.979, 18.216], [1.451, 5.447, 18.072], [1.942, 7.51, 22.138], [8.726, 1.326, 19.496], [7.191, 8.63, 22.427], [10.117, 8.914, 16.136], [4.493, 6.082, 12.506], [6.841, 2.864, 14.201], [9.338, 3.127, 13.889], [0.485, 0.029, 18.502], [0.819, 3.543, 16.919], [7.763, 7.545, 16.355], [0.565, 7.869, 14.319], [5.864, 9.613, 14.325], [3.353, 3.351, 16.511], [7.025, 6.239, 20.183], [5.231, 3.479, 18.31], [7.284, 2.278, 18.289], [1.929, 2.84, 18.66], [7.75, 10.005, 15.389], [3.389, 1.99, 14.73], [9.318, 7.97, 13.033], [4.707, 3.81, 14.418], [0.027, 1.133, 13.674], [3.09, 5.471, 14.432]]}, "structure_after_r2SCAN": {"cell_angstrom": [10.5, 10.5, 29.0], "elements": "O Si O O O O O O O O O O O Si Si Si O O Si Si O O O O Si Si O Si Si O Si O Si O O O O Si O Si Si O O O Si O O O O O Si O O O O O O O Si O Si O Si O O Si Si Si Si O O O Hf O O Hf Hf O O O O O O O O O O O O Hf O O O Hf O Hf O O O O O O Hf O Hf O O Hf Hf Hf O O Hf O O O Hf Hf O O O O Hf O Hf Hf O Hf O Hf O Hf O O Hf Hf O O O Hf O O O Hf O O Eu O O Eu O Eu Eu O O O Eu O O Eu O O Eu Eu", "tags": "01100111000100001100110111110001100100111000001010010110000111100011001111121122222111212221111211212221112211212222112211212122112221122211121211111111111111111111", "positions_angstrom": [[9.02, 7.674, 5.926], [8.0, 7.96, 12.044], [3.416, 7.694, 10.594], [6.569, 7.898, 8.536], [5.704, 0.952, 7.578], [4.402, 8.625, 12.995], [7.102, 6.614, 12.316], [2.438, 1.586, 9.818], [7.184, 9.766, 5.988], [5.627, 4.313, 5.36], [6.888, 3.154, 7.244], [1.74, 1.838, 12.44], [9.786, 10.264, 5.886], [10.114, 6.482, 6.264], [3.222, 9.884, 6.206], [6.782, 3.162, 5.616], [9.709, 5.447, 14.97], [1.156, 3.868, 14.372], [4.653, 4.762, 6.626], [9.652, 3.538, 5.9], [5.649, 5.991, 10.194], [0.0, 5.226, 12.408], [3.261, 10.345, 7.758], [5.795, 2.747, 9.601], [5.919, 5.679, 11.746], [2.067, 7.749, 9.672], [1.772, 9.382, 9.571], [10.203, 4.404, 13.804], [9.175, 4.836, 8.522], [6.327, 1.685, 5.126], [5.993, 0.391, 6.054], [7.217, 10.269, 9.918], [8.493, 9.093, 16.137], [0.166, 2.249, 5.759], [3.303, 5.57, 6.201], [1.793, 4.041, 10.857], [5.41, 5.811, 7.591], [2.508, 6.942, 6.618], [6.335, 1.457, 11.774], [5.543, 2.739, 11.168], [7.712, 8.874, 9.22], [2.224, 7.022, 8.21], [3.272, 8.268, 6.126], [9.987, 6.098, 7.856], [8.67, 9.215, 6.416], [1.891, 0.118, 5.585], [8.357, 8.012, 10.445], [4.352, 3.371, 7.462], [0.227, 1.523, 15.807], [10.084, 5.055, 5.454], [0.534, 0.724, 6.288], [9.906, 4.553, 9.936], [1.067, 7.062, 5.906], [8.82, 0.708, 12.006], [6.238, 4.061, 11.869], [8.748, 9.251, 8.038], [8.274, 3.358, 5.044], [9.363, 3.619, 7.484], [5.638, 2.512, 8.051], [5.224, 0.869, 14.215], [7.413, 0.221, 11.482], [2.257, 7.042, 12.884], [0.584, 5.172, 10.88], [4.597, 10.316, 5.486], [0.81, 0.624, 7.918], [6.348, 6.304, 8.791], [2.397, 2.546, 11.16], [3.635, 7.502, 12.197], [2.168, 0.381, 8.808], [7.698, 5.417, 8.786], [7.018, 9.315, 12.316], [1.015, 6.675, 10.4], [1.125, 10.336, 16.466], [0.02, 8.742, 20.1], [7.014, 9.033, 19.932], [1.76, 0.786, 23.234], [1.778, 9.582, 19.482], [-0.069, 4.196, 19.976], [3.509, 7.185, 23.665], [3.509, 9.992, 23.606], [7.008, 9.994, 23.614], [7.011, 1.936, 23.664], [3.51, 4.743, 23.611], [5.418, 0.94, 18.416], [6.364, 5.648, 17.512], [3.584, 5.887, 18.969], [8.75, 4.789, 21.658], [8.139, 9.378, 17.715], [8.758, 7.511, 21.85], [8.759, 0.789, 23.236], [5.258, 10.037, 21.652], [5.239, 8.507, 17.956], [4.16, 6.056, 15.991], [5.0, 9.829, 19.459], [2.115, 8.689, 17.616], [1.76, 6.037, 23.238], [2.927, 0.768, 16.565], [1.34, 10.022, 14.397], [8.749, 10.038, 21.652], [7.086, 3.72, 19.914], [7.008, 4.745, 23.619], [5.259, 4.789, 21.657], [5.261, 0.788, 23.238], [6.92, 4.843, 15.033], [5.292, 4.946, 19.542], [3.476, 8.613, 20.074], [3.509, 1.933, 23.664], [0.01, 3.374, 22.138], [8.648, 5.017, 19.503], [1.91, 4.548, 19.536], [1.757, 4.785, 21.656], [8.826, 4.075, 17.529], [3.512, 8.623, 22.135], [1.76, 2.258, 21.846], [5.26, 7.51, 21.852], [1.757, 10.034, 21.651], [5.238, 4.315, 16.208], [2.722, 6.805, 17.259], [0.007, 9.993, 23.604], [0.01, 7.185, 23.664], [3.631, 3.532, 20.07], [1.729, 6.645, 15.545], [0.01, 8.622, 22.134], [3.984, 2.748, 11.517], [7.01, 3.379, 22.141], [9.006, 10.0, 19.467], [7.011, 7.187, 23.666], [3.51, 3.374, 22.138], [3.159, 0.53, 19.357], [8.167, 5.658, 16.303], [0.011, 1.934, 23.663], [8.758, 6.039, 23.241], [5.262, 2.261, 21.852], [6.418, 2.576, 16.101], [6.96, 7.597, 18.356], [5.261, 6.038, 23.242], [8.76, 2.262, 21.85], [0.008, 4.743, 23.609], [8.784, 6.571, 18.185], [3.593, 2.065, 18.077], [1.298, 5.514, 17.887], [1.76, 7.508, 21.848], [8.689, 1.317, 19.326], [7.009, 8.628, 22.138], [10.084, 8.883, 16.001], [4.507, 6.056, 12.449], [6.826, 2.705, 14.049], [9.193, 3.147, 13.671], [0.343, 0.022, 18.333], [0.56, 3.589, 16.719], [7.608, 7.685, 15.986], [0.58, 7.887, 14.149], [5.829, 9.392, 14.476], [3.278, 3.34, 16.314], [6.834, 6.299, 19.904], [5.118, 3.521, 18.101], [7.177, 2.256, 18.129], [1.746, 2.883, 18.442], [7.895, 10.175, 15.106], [3.306, 1.813, 14.564], [9.244, 8.046, 12.984], [4.652, 3.676, 14.223], [-0.126, 1.104, 13.562], [2.975, 5.305, 14.236]]}, "run_times": ["melt and quench of 2 cells with the learned potential PET-MAD, 64 runs (164 atoms): 2,331 to 5,099 s each on 4 vCPUs (AMD EPYC, Intel Xeon).", "r²SCAN relaxation in VASP, 128 runs (164 atoms): 930 to 4,250 s each on 16 vCPUs (AMD EPYC, Intel Xeon).", "HSE06 single point in VASP, 4 runs (164 atoms): 1,273 to 1,551 s each on 16 vCPUs (AMD EPYC)."]}